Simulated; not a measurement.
{"formula": "Ho2O2Se", "space_group": "P-3m1", "property": "phonon spectrum", "method": {"name": "harmonic phonons by finite displacements in r²SCAN", "program": "Our DFT code for the forces and phonopy 4.13 for the interpolation, with our own scripts for the force constants and sums", "known_error": "In our tests of r²SCAN on insulators without moments, the highest optical frequency at Γ, without any longitudinal shift, was typically 1.3% from the measured one (91 crystals) and the entropy at 298 K 1.2% (62), with nine in ten within about 6 and 4%, but one soft polar mode was 30% too low."}, "notes": ["The force constants are from frozen waves at 8 distinct wavevectors, on a superlattice that is at least 13 Å across.", "The LO–TO splitting is from Born charges and ε∞ found by perturbation theory in our DFT code with r²SCAN.", "The optical frequencies at Γ are without the shift of the longitudinal modes.", "The sums over the modes are given whether or not the crystal survives to each temperature, and leave out anharmonicity and thermal expansion.", "The sums also lack the part of the 4f electrons that are held in the core.", "An instability between the calculated wavevectors could be missed, as could a weak one to a uniform strain.", "The Debye temperature is that of a Debye spectrum with the same mean frequency, and can lie far from the usual one, which rests on the sound waves.", "The dispersion's lines are in the reciprocal axes of the conventional cell, and run from Γ up to the wave that doubles the primitive cell. A point with * is interpolated, which is least sure for the lowest branches, and can make a real mode imaginary. At ζ = 0 the longitudinal modes have their shift for that direction.", "Our tests of these vibrations against measurement had no crystal with a partly filled 4f shell in the core.", "The remaining notes are on the crystal's structure and ground state.", "Ho is calculated as trivalent, with its 4f electrons held in the core, so their moment and levels are left out. Its PAW file is pslibrary's, regenerated with an added f projector that was set by agreement with VASP.", "The gap in r²SCAN is usually too narrow, but the 4f levels that are left out, above all Pr's and Tb's, can really lie inside a wide gap, and make the real one narrower still."], "structure": {"cell": {"a": 3.8, "c": 6.754}, "sites": [["Ho", "2d", "1/3", "2/3", 0.2915], ["O", "2d", "1/3", "2/3", 0.6253], ["Se", "1a", 0, 0, 0]], "relaxed_in": "r²SCAN", "starting_structure": "a measured one from the Crystallography Open Database"}, "values": {"has_imaginary_modes": false, "highest_frequency_cm-1": 566, "optical_frequencies_at_gamma_cm-1": [106, 106, 137, 137, 177, 194, 361, 361, 430, 436, 436, 477], "highest_longitudinal_frequency_at_gamma_cm-1": 565, "frequencies_at_zone_boundary_cm-1": {"A": [61, 61, 82, 82, 104, 137, 140, 140, 239, 369, 369, 430, 430, 477, 566], "L": [86, 95, 126, 126, 144, 159, 174, 182, 205, 319, 364, 376, 443, 506, 522], "M": [94, 113, 117, 118, 151, 163, 171, 185, 186, 319, 364, 374, 443, 493, 536]}, "dispersion_cm-1": {"(ζ, 0, 0)": {"ζ = 0": [0, 0, 0, 106, 106, 137, 157, 177, 194, 361, 430, 436, 436, 477, 498], "ζ = 1/8*": [33, 38, 62, 108, 118, 139, 159, 175, 189, 357, 400, 436, 454, 466, 510], "ζ = 1/4": [62, 72, 112, 115, 141, 144, 159, 171, 183, 341, 375, 426, 440, 484, 522], "ζ = 3/8*": [84, 98, 114, 131, 149, 159, 163, 176, 184, 324, 362, 395, 443, 493, 531], "ζ = 1/2": [94, 113, 117, 118, 151, 163, 171, 185, 186, 319, 364, 374, 443, 493, 536]}, "(ζ, ζ, 0)": {"ζ = 0": [0, 0, 0, 106, 106, 137, 157, 177, 194, 361, 430, 436, 436, 477, 498], "ζ = 1/6*": [75, 80, 117, 126, 139, 155, 156, 170, 182, 339, 369, 407, 447, 495, 518], "ζ = 1/4": [99, 108, 117, 150, 152, 164, 165, 174, 179, 317, 357, 376, 456, 511, 513], "ζ = 1/3*": [110, 110, 120, 162, 162, 164, 165, 177, 177, 307, 358, 358, 464, 512, 512], "ζ = 1/2": [94, 113, 117, 118, 151, 163, 171, 185, 186, 319, 364, 374, 443, 493, 536]}, "(0, 0, ζ)": {"ζ = 0": [0, 0, 0, 106, 106, 137, 137, 194, 223, 361, 361, 436, 436, 477, 565], "ζ = 1/8*": [19, 19, 31, 104, 104, 137, 137, 187, 227, 362, 362, 435, 435, 477, 565], "ζ = 1/4*": [37, 37, 61, 97, 97, 139, 139, 170, 233, 365, 365, 433, 433, 477, 565], "ζ = 3/8*": [53, 53, 88, 88, 88, 140, 140, 151, 238, 368, 368, 431, 431, 477, 565], "ζ = 1/2": [61, 61, 82, 82, 104, 137, 140, 140, 239, 369, 369, 430, 430, 477, 566]}}, "density_of_states": {"bin_width_cm-1": 40, "percent_of_modes": [0, 4, 17, 17, 21, 1, 0, 2, 5, 11, 3, 6, 9, 4, 0]}, "mean_frequency_cm-1": 253, "mean_frequency_by_element_cm-1": {"Ho": 137, "O": 417, "Se": 156}, "debye_temperature_of_the_mean_frequency_K": 485, "widest_gap_cm-1": 68, "branch_groups": [{"branches": 9, "range_cm-1": [0, 239], "kinetic_energy_percent": {"Ho": 65, "Se": 33}}, {"branches": 6, "range_cm-1": [307, 566], "kinetic_energy_percent": {"O": 97}}], "zero_point_energy_meV_per_atom": 47.0, "vibrational_free_energy_meV_per_atom": {"50 K": 47, "100 K": 44, "200 K": 30, "298 K": 7, "600 K": -104, "1000 K": -309}, "vibrational_entropy_J_per_K_mol_atoms": {"50 K": 2.2, "100 K": 8.0, "200 K": 18.7, "298 K": 26.7, "600 K": 42.7, "1000 K": 55.2}, "isochoric_heat_capacity_J_per_K_mol_atoms": {"50 K": 5.2, "100 K": 11.8, "200 K": 18.6, "298 K": 21.5, "600 K": 24.0, "1000 K": 24.6}, "isochoric_specific_heat_at_298_K_J_per_g_K": 0.244, "mean_on_site_force_constant_N_per_m": {"Ho": 217, "O": 171, "Se": 121}, "rms_displacement_along_one_axis_at_298_K_Å": {"Ho": 0.063, "O": 0.074, "Se": 0.071}, "rms_displacement_along_one_axis_at_0_K_Å": {"Ho": 0.03, "O": 0.053, "Se": 0.038}, "rms_displacement_by_axis_at_298_K_Å": {"Ho": {"c": 0.063, "perpendicular to c": 0.063}, "O": {"c": 0.071, "perpendicular to c": 0.075}, "Se": {"c": 0.066, "perpendicular to c": 0.073}}}, "ground_state": {"method": "r²SCAN", "program": "our DFT code", "energy_above_hull_meV_per_atom": 0, "magnetic_order_without_4f_moments": "none"}, "notes_on_the_results": {"notes": ["The zone's boundary is listed only where a wave doubles the cell. The softest mode there has 93% of its kinetic energy on Ho, and moves the atoms mostly perpendicular to c. Ho moves furthest.", "The remaining notes are on the crystal's structure and ground state.", "An estimate puts this formula's other structure higher. It rests on a stored DFT result in VASP's r²SCAN+rVV10, shifted by a fit to the scale of our DFT code's r²SCAN. Only the shift depends on a structure that a learned potential relaxed."]}, "run_times": {"this_property": ["Our DFT code, r²SCAN single point, 22 runs: from 8 s (5 atoms, 192 k-points) to 28 s (10 atoms, 96 k-points) on 4 vCPUs (AMD EPYC), summing to 8.0 min.", "Our DFT code, r²SCAN single point, 19 runs (20 atoms, 48 k-points): 14 to 27 s each on 16 vCPUs (AMD EPYC), summing to 5.7 min.", "Our DFT code, r²SCAN DFPT permittivity and Born charges with their ground state (5 atoms, 196 k-points, 256-point k-mesh for the field's response in a reduced basis, 864-point k-mesh for the sum of the electric susceptibility): 82 s on 4 vCPUs (AMD EPYC).", "phonopy, phonon spectrum and thermal properties from given force constants (5 atoms): 2 s on 4 vCPUs (AMD EPYC).", "phonopy, phonon density of states from given force constants (5 atoms): 2 s on 4 vCPUs (AMD EPYC).", "phonopy, phonon dispersion from given force constants (5 atoms): 1 s on 4 vCPUs (AMD EPYC).", "Together these used 2.2 vCPU-hours."]}}